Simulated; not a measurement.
{"material": "amorphous Al₀.₇Mg₀.₃O₁.₃₅ on 4H-SiC", "family": "amorphous insulators on GaN and silicon carbide", "design": {"channel": "4H-SiC", "host": "Al", "guest": "Mg", "share": 0.3, "nitrogen": 0}, "what": "one periodic stack of amorphous Al₀.₇Mg₀.₃O₁.₃₅ and 4H-SiC(0001), with two interfaces", "formula": "Al34Mg15C120H24O78Si120", "method": "Quenched from the melt with the learned potential PET-MAD, and partly relaxed in r²SCAN with the channel's inner planes held. The barriers use this stack's line-up, HSE06 edges for the channel, and dielectric-dependent PBE0 edges for the vibrating glass. The channel is two mirrored halves, whose backs are capped with hydrogen and face each other across a gap.", "check_against_measurements": {"summary": "Barriers for holes were compared with 18 photoemission values from three groups, mostly of simple oxides on GaN. A change of insulator within one group's values was 0.63 eV off, against 1.03 eV for predicting no change, but among the metal oxides alone it was hardly better than predicting no change. Barriers for electrons failed the same check (1.6 eV off, no better than no change), and oxynitrides, the interface's own dipole and the other properties are unchecked.", "properties": {"barrier for holes": {"bar": "missed, with an error in a change of 0.63 eV, where 0.5 was allowed and predicting no change gives 1.03", "least_change_taken_as_resolved": "0.65 eV"}}, "failed": {"barrier for electrons": "an error in a change of 1.63 eV, against a bar of 0.50 and 1.60 for predicting no change"}}, "caveats": ["The hybrid's gaps of these glasses can miss those of real films by about 2 eV either way. Silica's is 9.9 eV against a measured 8.9 (Afanas'ev and Stesmans, 2000), and MgO's barriers on GaN are 2.3 eV for holes and 0.1 for electrons, against a measured 1.2 and 2.8 (Supardan and colleagues, 2019)."], "caution": "Some of these results are doubtful; see the notes after them.", "against_photoemission": "This very pair wasn't compared. In the check's Al₂O₃ on 4H-SiC, the insulator's conduction edge over the channel's valence edge is 0.82 eV below one group's measured value, and the barrier for holes is 0.71 eV above one group's measured value. This design may miss by another amount.", "quench_ps": 14.1, "barriers_ev": {"electrons": 1.642, "holes": 2.179}, "r2scan_gap_at_one_k_point_ev": 2.661, "largest_force_left_ev_angstrom": 0.118, "structure_from_learned_potential": {"lattice_angstrom": [[9.228, 5.328, 0.0], [-9.228, 5.328, 0.0], [0.0, 0.0, 44.61]], "sites_fractional": [["Si", 0.0053, 0.506, 0.613], ["Si", 0.1717, 0.8354, 0.6157], ["Si", 0.0029, 0.0052, 0.6142], ["Si", 0.1711, 0.3401, 0.6138], ["Si", 0.3382, 0.672, 0.614], ["Si", 0.3382, 0.171, 0.6144], ["Si", 0.5026, 0.5022, 0.6145], ["Si", 0.6735, 0.8392, 0.6143], ["Si", 0.5058, 0.0021, 0.614], ["Si", 0.6714, 0.3399, 0.6132], ["Si", 0.838, 0.6688, 0.6152], ["Si", 0.8396, 0.1715, 0.6133], ["C", 0.1718, 0.6714, 0.6], ["C", 0.3376, 0.0032, 0.6012], ["C", 0.1715, 0.1717, 0.6007], ["C", 0.3377, 0.5049, 0.6004], ["C", 0.5051, 0.8364, 0.6002], ["C", 0.503, 0.3366, 0.6001], ["C", 0.6704, 0.6697, 0.6013], ["C", 0.837, 0.0039, 0.5995], ["C", 0.6707, 0.1705, 0.6005], ["C", 0.838, 0.5042, 0.5996], ["C", 0.0049, 0.8373, 0.6015], ["C", 0.0044, 0.338, 0.5998], ["Si", 0.1675, 0.6677, 0.5577], ["Si", 0.3339, 0.0004, 0.5582], ["Si", 0.1674, 0.1675, 0.558], ["Si", 0.334, 0.5008, 0.5578], ["Si", 0.5008, 0.8337, 0.5577], ["Si", 0.5002, 0.3337, 0.5577], ["Si", 0.6672, 0.6671, 0.5583], ["Si", 0.8337, 0.0003, 0.5575], ["Si", 0.6672, 0.1671, 0.5578], ["Si", 0.834, 0.5009, 0.5575], ["Si", 0.001, 0.8339, 0.5585], ["Si", 0.0006, 0.334, 0.5575], ["C", 0.1667, 0.5, 0.5439], ["C", 0.3333, 0.8333, 0.5439], ["C", 0.1667, 1.0, 0.5439], ["C", 0.3333, 0.3333, 0.5439], ["C", 0.5, 0.6667, 0.5439], ["C", 0.5, 0.1667, 0.5439], ["C", 0.6667, 0.5, 0.5439], ["C", 0.8333, 0.8333, 0.5439], ["C", 0.6667, 1.0, 0.5439], ["C", 0.8333, 0.3333, 0.5439], ["C", 0.0, 0.6667, 0.5439], ["C", 0.0, 0.1667, 0.5439], ["Si", 0.1667, 0.5, 0.5014], ["Si", 0.3333, 0.8333, 0.5014], ["Si", 0.1667, 1.0, 0.5014], ["Si", 0.3333, 0.3333, 0.5014], ["Si", 0.5, 0.6667, 0.5014], ["Si", 0.5, 0.1667, 0.5014], ["Si", 0.6667, 0.5, 0.5014], ["Si", 0.8333, 0.8333, 0.5014], ["Si", 0.6667, 1.0, 0.5014], ["Si", 0.8333, 0.3333, 0.5014], ["Si", 0.0, 0.6667, 0.5014], ["Si", 0.0, 0.1667, 0.5014], ["C", 0.1667, 0.6667, 0.4873], ["C", 0.3333, 0.0, 0.4873], ["C", 0.1667, 0.1667, 0.4873], ["C", 0.3333, 0.5, 0.4873], ["C", 0.5, 0.8333, 0.4873], ["C", 0.5, 0.3333, 0.4873], ["C", 0.6667, 0.6667, 0.4873], ["C", 0.8333, 0.0, 0.4873], ["C", 0.6667, 0.1667, 0.4873], ["C", 0.8333, 0.5, 0.4873], ["C", 0.0, 0.8333, 0.4873], ["C", 0.0, 0.3333, 0.4873], ["Si", 0.1667, 0.6667, 0.445], ["Si", 0.3333, 0.0, 0.445], ["Si", 0.1667, 0.1667, 0.445], ["Si", 0.3333, 0.5, 0.445], ["Si", 0.5, 0.8333, 0.445], ["Si", 0.5, 0.3333, 0.445], ["Si", 0.6667, 0.6667, 0.445], ["Si", 0.8333, 0.0, 0.445], ["Si", 0.6667, 0.1667, 0.445], ["Si", 0.8333, 0.5, 0.445], ["Si", 0.0, 0.8333, 0.445], ["Si", 0.0, 0.3333, 0.445], ["C", 1.0, 0.5, 0.431], ["C", 0.1667, 0.8333, 0.431], ["C", 0.0, 0.0, 0.431], ["C", 0.1667, 0.3333, 0.431], ["C", 0.3333, 0.6667, 0.431], ["C", 0.3333, 0.1667, 0.431], ["C", 0.5, 0.5, 0.431], ["C", 0.6667, 0.8333, 0.431], ["C", 0.5, 1.0, 0.431], ["C", 0.6667, 0.3333, 0.431], ["C", 0.8333, 0.6667, 0.431], ["C", 0.8333, 0.1667, 0.431], ["Si", 1.0, 0.5, 0.3885], ["Si", 0.1667, 0.8333, 0.3885], ["Si", 0.0, 0.0, 0.3885], ["Si", 0.1667, 0.3333, 0.3885], ["Si", 0.3333, 0.6667, 0.3885], ["Si", 0.3333, 0.1667, 0.3885], ["Si", 0.5, 0.5, 0.3885], ["Si", 0.6667, 0.8333, 0.3885], ["Si", 0.5, 1.0, 0.3885], ["Si", 0.6667, 0.3333, 0.3885], ["Si", 0.8333, 0.6667, 0.3885], ["Si", 0.8333, 0.1667, 0.3885], ["C", 0.1667, 0.6667, 0.3744], ["C", 0.3333, 0.0, 0.3744], ["C", 0.1667, 0.1667, 0.3744], ["C", 0.3333, 0.5, 0.3744], ["C", 0.5, 0.8333, 0.3744], ["C", 0.5, 0.3333, 0.3744], ["C", 0.6667, 0.6667, 0.3744], ["C", 0.8333, 0.0, 0.3744], ["C", 0.6667, 0.1667, 0.3744], ["C", 0.8333, 0.5, 0.3744], ["C", 0.0, 0.8333, 0.3744], ["C", 0.0, 0.3333, 0.3744], ["H", 0.1667, 0.6667, 0.3504], ["H", 0.3333, 0.0, 0.3504], ["H", 0.1667, 0.1667, 0.3504], ["H", 0.3333, 0.5, 0.3504], ["H", 0.5, 0.8333, 0.3504], ["H", 0.5, 0.3333, 0.3504], ["H", 0.6667, 0.6667, 0.3504], ["H", 0.8333, 0.0, 0.3504], ["H", 0.6667, 0.1667, 0.3504], ["H", 0.8333, 0.5, 0.3504], ["H", 0.0, 0.8333, 0.3504], ["H", 0.0, 0.3333, 0.3504], ["Si", 0.0022, 0.4981, 0.0011], ["Si", 0.1616, 0.8299, 0.0005], ["Si", 0.0039, 0.0046, 0.0009], ["Si", 0.1633, 0.3291, 0.9993], ["Si", 0.3363, 0.6727, 0.0012], ["Si", 0.3336, 0.1656, 0.9996], ["Si", 0.4943, 0.4968, 0.9991], ["Si", 0.6659, 0.8288, 0.0009], ["Si", 0.5016, 0.9987, 0.9996], ["Si", 0.6722, 0.3416, 0.9985], ["Si", 0.8362, 0.669, 0.0015], ["Si", 0.8285, 0.1681, 0.9984], ["C", 0.1673, 0.6667, 0.0145], ["C", 0.3328, 0.9968, 0.0129], ["C", 0.1688, 0.169, 0.0147], ["C", 0.3295, 0.4999, 0.0129], ["C", 0.5024, 0.8345, 0.0149], ["C", 0.5011, 0.3341, 0.0131], ["C", 0.6645, 0.662, 0.0143], ["C", 0.8326, 0.0014, 0.0125], ["C", 0.6649, 0.1691, 0.0131], ["C", 0.8381, 0.5029, 0.0144], ["C", 0.0008, 0.8367, 0.0151], ["C", 0.9975, 0.3294, 0.0136], ["Si", 0.1667, 0.6667, 0.0568], ["Si", 0.3334, 0.9995, 0.056], ["Si", 0.1671, 0.1672, 0.0567], ["Si", 0.3324, 0.4997, 0.0562], ["Si", 0.5003, 0.8337, 0.0569], ["Si", 0.5004, 0.3337, 0.0559], ["Si", 0.6658, 0.6653, 0.0566], ["Si", 0.8332, 0.0006, 0.056], ["Si", 0.6663, 0.1673, 0.056], ["Si", 0.8339, 0.5002, 0.0567], ["Si", 0.0004, 0.8341, 0.057], ["Si", 0.9993, 0.332, 0.0564], ["C", 0.1667, 0.5, 0.0704], ["C", 0.3333, 0.8333, 0.0704], ["C", 0.1667, 1.0, 0.0704], ["C", 0.3333, 0.3333, 0.0704], ["C", 0.5, 0.6667, 0.0704], ["C", 0.5, 0.1667, 0.0704], ["C", 0.6667, 0.5, 0.0704], ["C", 0.8333, 0.8333, 0.0704], ["C", 0.6667, 1.0, 0.0704], ["C", 0.8333, 0.3333, 0.0704], ["C", 0.0, 0.6667, 0.0704], ["C", 0.0, 0.1667, 0.0704], ["Si", 0.1667, 0.5, 0.1129], ["Si", 0.3333, 0.8333, 0.1129], ["Si", 0.1667, 1.0, 0.1129], ["Si", 0.3333, 0.3333, 0.1129], ["Si", 0.5, 0.6667, 0.1129], ["Si", 0.5, 0.1667, 0.1129], ["Si", 0.6667, 0.5, 0.1129], ["Si", 0.8333, 0.8333, 0.1129], ["Si", 0.6667, 1.0, 0.1129], ["Si", 0.8333, 0.3333, 0.1129], ["Si", 0.0, 0.6667, 0.1129], ["Si", 0.0, 0.1667, 0.1129], ["C", 0.1667, 0.6667, 0.127], ["C", 0.3333, 0.0, 0.127], ["C", 0.1667, 0.1667, 0.127], ["C", 0.3333, 0.5, 0.127], ["C", 0.5, 0.8333, 0.127], ["C", 0.5, 0.3333, 0.127], ["C", 0.6667, 0.6667, 0.127], ["C", 0.8333, 0.0, 0.127], ["C", 0.6667, 0.1667, 0.127], ["C", 0.8333, 0.5, 0.127], ["C", 0.0, 0.8333, 0.127], ["C", 0.0, 0.3333, 0.127], ["Si", 0.1667, 0.6667, 0.1693], ["Si", 0.3333, 0.0, 0.1693], ["Si", 0.1667, 0.1667, 0.1693], ["Si", 0.3333, 0.5, 0.1693], ["Si", 0.5, 0.8333, 0.1693], ["Si", 0.5, 0.3333, 0.1693], ["Si", 0.6667, 0.6667, 0.1693], ["Si", 0.8333, 0.0, 0.1693], ["Si", 0.6667, 0.1667, 0.1693], ["Si", 0.8333, 0.5, 0.1693], ["Si", 0.0, 0.8333, 0.1693], ["Si", 0.0, 0.3333, 0.1693], ["C", 1.0, 0.5, 0.1833], ["C", 0.1667, 0.8333, 0.1833], ["C", 0.0, 0.0, 0.1833], ["C", 0.1667, 0.3333, 0.1833], ["C", 0.3333, 0.6667, 0.1833], ["C", 0.3333, 0.1667, 0.1833], ["C", 0.5, 0.5, 0.1833], ["C", 0.6667, 0.8333, 0.1833], ["C", 0.5, 1.0, 0.1833], ["C", 0.6667, 0.3333, 0.1833], ["C", 0.8333, 0.6667, 0.1833], ["C", 0.8333, 0.1667, 0.1833], ["Si", 1.0, 0.5, 0.2258], ["Si", 0.1667, 0.8333, 0.2258], ["Si", 0.0, 0.0, 0.2258], ["Si", 0.1667, 0.3333, 0.2258], ["Si", 0.3333, 0.6667, 0.2258], ["Si", 0.3333, 0.1667, 0.2258], ["Si", 0.5, 0.5, 0.2258], ["Si", 0.6667, 0.8333, 0.2258], ["Si", 0.5, 1.0, 0.2258], ["Si", 0.6667, 0.3333, 0.2258], ["Si", 0.8333, 0.6667, 0.2258], ["Si", 0.8333, 0.1667, 0.2258], ["C", 0.1667, 0.6667, 0.2399], ["C", 0.3333, 0.0, 0.2399], ["C", 0.1667, 0.1667, 0.2399], ["C", 0.3333, 0.5, 0.2399], ["C", 0.5, 0.8333, 0.2399], ["C", 0.5, 0.3333, 0.2399], ["C", 0.6667, 0.6667, 0.2399], ["C", 0.8333, 0.0, 0.2399], ["C", 0.6667, 0.1667, 0.2399], ["C", 0.8333, 0.5, 0.2399], ["C", 0.0, 0.8333, 0.2399], ["C", 0.0, 0.3333, 0.2399], ["H", 0.1667, 0.6667, 0.2639], ["H", 0.3333, 0.0, 0.2639], ["H", 0.1667, 0.1667, 0.2639], ["H", 0.3333, 0.5, 0.2639], ["H", 0.5, 0.8333, 0.2639], ["H", 0.5, 0.3333, 0.2639], ["H", 0.6667, 0.6667, 0.2639], ["H", 0.8333, 0.0, 0.2639], ["H", 0.6667, 0.1667, 0.2639], ["H", 0.8333, 0.5, 0.2639], ["H", 0.0, 0.8333, 0.2639], ["H", 0.0, 0.3333, 0.2639], ["O", 0.8608, 0.1058, 0.7472], ["O", 0.0842, 0.5143, 0.766], ["O", 0.3228, 0.1602, 0.9639], ["O", 0.0105, 0.6553, 0.7002], ["O", 0.8423, 0.8043, 0.9178], ["O", 0.2909, 0.9551, 0.8668], ["Al", 0.1668, 0.6565, 0.9462], ["Mg", 0.4376, 0.2144, 0.7926], ["O", 0.1673, 0.7217, 0.9102], ["Al", 0.5944, 0.2487, 0.7348], ["Al", 0.8874, 0.1443, 0.827], ["O", 0.9983, 0.0217, 0.6504], ["Al", 0.1961, 0.1478, 0.9376], ["O", 0.9975, 0.1838, 0.6945], ["O", 0.8654, 0.3648, 0.6929], ["O", 0.1748, 0.5136, 0.6933], ["Al", 0.1913, 0.5947, 0.8877], ["O", 0.3154, 0.3043, 0.9148], ["O", 0.5021, 0.6818, 0.6938], ["O", 0.0206, 0.0086, 0.9639], ["Al", 0.8127, 0.3397, 0.7885], ["O", 0.6981, 0.3681, 0.9629], ["O", 0.4856, 0.6517, 0.9173], ["Al", 0.4469, 0.51, 0.8186], ["O", 0.0111, 0.5129, 0.6501], ["O", 0.7409, 0.6068, 0.8465], ["O", 0.6951, 0.5175, 0.9073], ["O", 0.7721, 0.3592, 0.7508], ["O", 0.7379, 0.8166, 0.8681], ["Al", 0.6774, 0.0083, 0.7349], ["O", 0.1312, 0.7974, 0.9637], ["Mg", 0.5295, 0.8404, 0.7962], ["O", 0.8234, 0.1862, 0.961], ["O", 0.3405, 0.1734, 0.6518], ["O", 0.4078, 0.4759, 0.8577], ["Al", 0.1768, 0.6844, 0.6791], ["Mg", 0.8211, 0.9701, 0.9016], ["Mg", 0.6962, 0.6942, 0.6849], ["O", 0.0773, 0.4488, 0.8658], ["O", 0.8365, 0.656, 0.6514], ["O", 0.5136, 0.9972, 0.6513], ["Al", 0.0837, 0.9166, 0.7855], ["O", 0.2637, 0.4373, 0.8054], ["Al", 0.8252, 0.9563, 0.772], ["Al", 0.3479, 0.5209, 0.6804], ["O", 0.7786, 0.1761, 0.8536], ["O", 0.6468, 0.8655, 0.7594], ["O", 0.6757, 0.9977, 0.6952], ["Al", 0.1234, 0.3778, 0.7789], ["O", 0.5271, 0.2085, 0.6961], ["Mg", 0.9612, 0.4843, 0.7299], ["O", 0.1706, 0.3507, 0.6511], ["Al", 0.1512, 0.8669, 0.891], ["O", 0.9273, 0.8136, 0.8094], ["Al", 0.6063, 0.1424, 0.8394], ["Al", 0.7615, 0.7834, 0.8289], ["O", 0.1207, 0.8047, 0.7585], ["Al", 0.8034, 0.6896, 0.8839], ["Mg", 0.0129, 0.8427, 0.721], ["Al", 0.345, 0.47, 0.932], ["Mg", 0.36, 0.0164, 0.6746], ["O", 0.4787, 0.4984, 0.9624], ["Al", 0.6717, 0.4329, 0.8292], ["O", 0.6349, 0.9575, 0.9162], ["Al", 0.6449, 0.1068, 0.9357], ["O", 0.6726, 0.3488, 0.6501], ["Mg", 0.6879, 0.1866, 0.675], ["O", 0.1878, 0.8314, 0.6525], ["Al", 0.5266, 0.3648, 0.6776], ["Al", 0.3046, 0.2595, 0.7319], ["Al", 0.9378, 0.2781, 0.8793], ["Mg", 0.6672, 0.6436, 0.9403], ["Al", 0.9971, 0.3257, 0.9382], ["O", 0.5165, 0.9855, 0.9628], ["O", 0.8448, 0.4801, 0.8133], ["O", 0.6873, 0.5046, 0.696], ["Mg", 0.1989, 0.3729, 0.8481], ["O", 0.6353, 0.2168, 0.8024], ["O", 0.8461, 0.6872, 0.9651], ["O", 0.3435, 0.8398, 0.6979], ["O", 0.9852, 0.7463, 0.8741], ["Mg", 0.5091, 0.6863, 0.8708], ["O", 0.3603, 0.3653, 0.6977], ["Al", 0.3221, 0.8447, 0.8433], ["O", 0.9814, 0.9593, 0.7579], ["O", 0.0216, 0.1908, 0.8528], ["Mg", 0.4849, 0.3075, 0.8906], ["O", 0.3442, 0.6798, 0.6513], ["O", 0.5948, 0.2143, 0.9149], ["O", 0.6839, 0.8551, 0.6514], ["O", 0.5795, 0.2828, 0.8547], ["O", 0.1511, 0.313, 0.9616], ["O", 0.4998, 0.956, 0.8296], ["O", 0.4917, 0.4896, 0.6515], ["O", 0.3408, 0.6998, 0.9632], ["Mg", 0.9643, 0.6722, 0.8323], ["Mg", 0.3553, 0.8976, 0.7418], ["Al", 0.5079, 0.8389, 0.6774], ["O", 0.0252, 0.4959, 0.964], ["Al", 0.0199, 0.1148, 0.7306], ["O", 0.1304, 0.9745, 0.9185], ["O", 0.8495, 0.178, 0.6504], ["O", 0.5539, 0.0671, 0.7423], ["O", 0.964, 0.1841, 0.9108], ["O", 0.6505, 0.8074, 0.9646], ["Al", 0.8491, 0.0074, 0.6757], ["Al", 0.1765, 0.6952, 0.7811], ["Al", 0.5206, 0.8102, 0.9405], ["O", 0.8634, 0.8829, 0.7013], ["O", 0.5304, 0.4163, 0.806], ["O", 0.8012, 0.9697, 0.8108], ["O", 0.1668, 0.7388, 0.8189], ["O", 0.1729, 0.0877, 0.7143], ["O", 0.4528, 0.269, 0.7497], ["O", 0.3388, 0.7114, 0.8653], ["Al", 0.7379, 0.3899, 0.9239], ["O", 0.5705, 0.7003, 0.8176], ["O", 0.3571, 0.7761, 0.7727], ["Mg", 0.1712, 0.1775, 0.6736], ["O", 0.1923, 0.5002, 0.9222], ["Al", 0.015, 0.3505, 0.6756], ["Al", 0.8473, 0.522, 0.6765], ["Al", 0.9857, 0.8457, 0.9443], ["O", 0.2463, 0.0609, 0.7942], ["O", 0.1625, 0.2796, 0.7502], ["O", 0.888, 0.3713, 0.9122], ["O", 0.942, 0.2738, 0.797]]}, "structure_after_r2scan": {"lattice_angstrom": [[9.228, 5.328, 0.0], [-9.228, 5.328, 0.0], [0.0, 0.0, 44.61]], "sites_fractional": [["Si", 0.0025, 0.5036, 0.6132], ["Si", 0.1686, 0.8325, 0.6157], ["Si", 0.9998, 0.0027, 0.6142], ["Si", 0.1682, 0.3373, 0.6139], ["Si", 0.3357, 0.6696, 0.6138], ["Si", 0.3354, 0.1682, 0.6146], ["Si", 0.4992, 0.499, 0.6148], ["Si", 0.6707, 0.8367, 0.6142], ["Si", 0.5027, 0.9996, 0.6141], ["Si", 0.6687, 0.3374, 0.6135], ["Si", 0.8351, 0.6664, 0.6153], ["Si", 0.8365, 0.1688, 0.6135], ["C", 0.1691, 0.6687, 0.5999], ["C", 0.3349, 0.0006, 0.6011], ["C", 0.1689, 0.1692, 0.6007], ["C", 0.3351, 0.5023, 0.6004], ["C", 0.5028, 0.8344, 0.6001], ["C", 0.5007, 0.3342, 0.6002], ["C", 0.6674, 0.6671, 0.6014], ["C", 0.8344, 0.0017, 0.5994], ["C", 0.6681, 0.1684, 0.6006], ["C", 0.8355, 0.5018, 0.5996], ["C", 0.0021, 0.8351, 0.6015], ["C", 0.0017, 0.3357, 0.5999], ["Si", 0.1671, 0.6672, 0.5578], ["Si", 0.3334, 0.0, 0.5583], ["Si", 0.1672, 0.1672, 0.5581], ["Si", 0.3338, 0.5005, 0.558], ["Si", 0.5006, 0.8334, 0.5578], ["Si", 0.5, 0.3335, 0.5579], ["Si", 0.6668, 0.6667, 0.5585], ["Si", 0.8334, 0.0001, 0.5576], ["Si", 0.6668, 0.1669, 0.558], ["Si", 0.8337, 0.5005, 0.5577], ["Si", 0.0005, 0.8335, 0.5586], ["Si", 0.0003, 0.3337, 0.5577], ["C", 0.1667, 0.5, 0.5439], ["C", 0.3333, 0.8333, 0.5439], ["C", 0.1667, 1.0, 0.5439], ["C", 0.3333, 0.3333, 0.5439], ["C", 0.5, 0.6667, 0.5439], ["C", 0.5, 0.1667, 0.5439], ["C", 0.6667, 0.5, 0.5439], ["C", 0.8333, 0.8333, 0.5439], ["C", 0.6667, 1.0, 0.5439], ["C", 0.8333, 0.3333, 0.5439], ["C", 0.0, 0.6667, 0.5439], ["C", 0.0, 0.1667, 0.5439], ["Si", 0.1667, 0.5, 0.5014], ["Si", 0.3333, 0.8333, 0.5014], ["Si", 0.1667, 1.0, 0.5014], ["Si", 0.3333, 0.3333, 0.5014], ["Si", 0.5, 0.6667, 0.5014], ["Si", 0.5, 0.1667, 0.5014], ["Si", 0.6667, 0.5, 0.5014], ["Si", 0.8333, 0.8333, 0.5014], ["Si", 0.6667, 1.0, 0.5014], ["Si", 0.8333, 0.3333, 0.5014], ["Si", 0.0, 0.6667, 0.5014], ["Si", 0.0, 0.1667, 0.5014], ["C", 0.1667, 0.6667, 0.4873], ["C", 0.3333, 0.0, 0.4873], ["C", 0.1667, 0.1667, 0.4873], ["C", 0.3333, 0.5, 0.4873], ["C", 0.5, 0.8333, 0.4873], ["C", 0.5, 0.3333, 0.4873], ["C", 0.6667, 0.6667, 0.4873], ["C", 0.8333, 0.0, 0.4873], ["C", 0.6667, 0.1667, 0.4873], ["C", 0.8333, 0.5, 0.4873], ["C", 0.0, 0.8333, 0.4873], ["C", 0.0, 0.3333, 0.4873], ["Si", 0.1667, 0.6667, 0.445], ["Si", 0.3333, 0.0, 0.445], ["Si", 0.1667, 0.1667, 0.445], ["Si", 0.3333, 0.5, 0.445], ["Si", 0.5, 0.8333, 0.445], ["Si", 0.5, 0.3333, 0.445], ["Si", 0.6667, 0.6667, 0.445], ["Si", 0.8333, 0.0, 0.445], ["Si", 0.6667, 0.1667, 0.445], ["Si", 0.8333, 0.5, 0.445], ["Si", 0.0, 0.8333, 0.445], ["Si", 0.0, 0.3333, 0.445], ["C", 1.0, 0.5, 0.431], ["C", 0.1667, 0.8333, 0.431], ["C", 0.0, 0.0, 0.431], ["C", 0.1667, 0.3333, 0.431], ["C", 0.3333, 0.6667, 0.431], ["C", 0.3333, 0.1667, 0.431], ["C", 0.5, 0.5, 0.431], ["C", 0.6667, 0.8333, 0.431], ["C", 0.5, 1.0, 0.431], ["C", 0.6667, 0.3333, 0.431], ["C", 0.8333, 0.6667, 0.431], ["C", 0.8333, 0.1667, 0.431], ["Si", 1.0, 0.5, 0.3885], ["Si", 0.1667, 0.8333, 0.3885], ["Si", 0.0, 0.0, 0.3885], ["Si", 0.1667, 0.3333, 0.3885], ["Si", 0.3333, 0.6667, 0.3885], ["Si", 0.3333, 0.1667, 0.3885], ["Si", 0.5, 0.5, 0.3885], ["Si", 0.6667, 0.8333, 0.3885], ["Si", 0.5, 1.0, 0.3885], ["Si", 0.6667, 0.3333, 0.3885], ["Si", 0.8333, 0.6667, 0.3885], ["Si", 0.8333, 0.1667, 0.3885], ["C", 0.1667, 0.6667, 0.3744], ["C", 0.3333, 0.0, 0.3744], ["C", 0.1667, 0.1667, 0.3744], ["C", 0.3333, 0.5, 0.3744], ["C", 0.5, 0.8333, 0.3744], ["C", 0.5, 0.3333, 0.3744], ["C", 0.6667, 0.6667, 0.3744], ["C", 0.8333, 0.0, 0.3744], ["C", 0.6667, 0.1667, 0.3744], ["C", 0.8333, 0.5, 0.3744], ["C", 0.0, 0.8333, 0.3744], ["C", 0.0, 0.3333, 0.3744], ["H", 0.1667, 0.6667, 0.3504], ["H", 0.3333, 0.0, 0.3504], ["H", 0.1667, 0.1667, 0.3504], ["H", 0.3333, 0.5, 0.3504], ["H", 0.5, 0.8333, 0.3504], ["H", 0.5, 0.3333, 0.3504], ["H", 0.6667, 0.6667, 0.3504], ["H", 0.8333, 0.0, 0.3504], ["H", 0.6667, 0.1667, 0.3504], ["H", 0.8333, 0.5, 0.3504], ["H", 0.0, 0.8333, 0.3504], ["H", 0.0, 0.3333, 0.3504], ["Si", 0.9996, 0.4959, 0.0011], ["Si", 0.1596, 0.8275, 0.0003], ["Si", 0.0018, 0.0021, 0.0007], ["Si", 0.1608, 0.3269, 0.9994], ["Si", 0.3339, 0.6706, 0.001], ["Si", 0.3313, 0.1629, 0.9995], ["Si", 0.4916, 0.494, 0.9991], ["Si", 0.6631, 0.8262, 0.0007], ["Si", 0.4999, 0.9967, 0.9997], ["Si", 0.6694, 0.3394, 0.9988], ["Si", 0.8338, 0.667, 0.0014], ["Si", 0.8264, 0.166, 0.9986], ["C", 0.1653, 0.6646, 0.0146], ["C", 0.331, 0.9947, 0.0129], ["C", 0.1667, 0.1667, 0.0147], ["C", 0.3274, 0.4983, 0.013], ["C", 0.5002, 0.8323, 0.015], ["C", 0.4985, 0.3316, 0.0132], ["C", 0.6623, 0.66, 0.0143], ["C", 0.8307, 0.9991, 0.0124], ["C", 0.6631, 0.1673, 0.0133], ["C", 0.836, 0.5011, 0.0145], ["C", 0.999, 0.8347, 0.0151], ["C", 0.9955, 0.3277, 0.0138], ["Si", 0.1665, 0.6665, 0.0567], ["Si", 0.333, 0.999, 0.0559], ["Si", 0.1668, 0.167, 0.0565], ["Si", 0.3321, 0.4995, 0.056], ["Si", 0.5, 0.8332, 0.0568], ["Si", 0.5001, 0.3332, 0.0558], ["Si", 0.6656, 0.6649, 0.0564], ["Si", 0.8329, 0.0002, 0.0558], ["Si", 0.666, 0.167, 0.0559], ["Si", 0.8339, 0.5001, 0.0565], ["Si", 0.0002, 0.834, 0.0568], ["Si", 0.999, 0.3318, 0.0563], ["C", 0.1667, 0.5, 0.0704], ["C", 0.3333, 0.8333, 0.0704], ["C", 0.1667, 1.0, 0.0704], ["C", 0.3333, 0.3333, 0.0704], ["C", 0.5, 0.6667, 0.0704], ["C", 0.5, 0.1667, 0.0704], ["C", 0.6667, 0.5, 0.0704], ["C", 0.8333, 0.8333, 0.0704], ["C", 0.6667, 1.0, 0.0704], ["C", 0.8333, 0.3333, 0.0704], ["C", 0.0, 0.6667, 0.0704], ["C", 0.0, 0.1667, 0.0704], ["Si", 0.1667, 0.5, 0.1129], ["Si", 0.3333, 0.8333, 0.1129], ["Si", 0.1667, 1.0, 0.1129], ["Si", 0.3333, 0.3333, 0.1129], ["Si", 0.5, 0.6667, 0.1129], ["Si", 0.5, 0.1667, 0.1129], ["Si", 0.6667, 0.5, 0.1129], ["Si", 0.8333, 0.8333, 0.1129], ["Si", 0.6667, 1.0, 0.1129], ["Si", 0.8333, 0.3333, 0.1129], ["Si", 0.0, 0.6667, 0.1129], ["Si", 0.0, 0.1667, 0.1129], ["C", 0.1667, 0.6667, 0.127], ["C", 0.3333, 0.0, 0.127], ["C", 0.1667, 0.1667, 0.127], ["C", 0.3333, 0.5, 0.127], ["C", 0.5, 0.8333, 0.127], ["C", 0.5, 0.3333, 0.127], ["C", 0.6667, 0.6667, 0.127], ["C", 0.8333, 0.0, 0.127], ["C", 0.6667, 0.1667, 0.127], ["C", 0.8333, 0.5, 0.127], ["C", 0.0, 0.8333, 0.127], ["C", 0.0, 0.3333, 0.127], ["Si", 0.1667, 0.6667, 0.1693], ["Si", 0.3333, 0.0, 0.1693], ["Si", 0.1667, 0.1667, 0.1693], ["Si", 0.3333, 0.5, 0.1693], ["Si", 0.5, 0.8333, 0.1693], ["Si", 0.5, 0.3333, 0.1693], ["Si", 0.6667, 0.6667, 0.1693], ["Si", 0.8333, 0.0, 0.1693], ["Si", 0.6667, 0.1667, 0.1693], ["Si", 0.8333, 0.5, 0.1693], ["Si", 0.0, 0.8333, 0.1693], ["Si", 0.0, 0.3333, 0.1693], ["C", 1.0, 0.5, 0.1833], ["C", 0.1667, 0.8333, 0.1833], ["C", 0.0, 0.0, 0.1833], ["C", 0.1667, 0.3333, 0.1833], ["C", 0.3333, 0.6667, 0.1833], ["C", 0.3333, 0.1667, 0.1833], ["C", 0.5, 0.5, 0.1833], ["C", 0.6667, 0.8333, 0.1833], ["C", 0.5, 1.0, 0.1833], ["C", 0.6667, 0.3333, 0.1833], ["C", 0.8333, 0.6667, 0.1833], ["C", 0.8333, 0.1667, 0.1833], ["Si", 1.0, 0.5, 0.2258], ["Si", 0.1667, 0.8333, 0.2258], ["Si", 0.0, 0.0, 0.2258], ["Si", 0.1667, 0.3333, 0.2258], ["Si", 0.3333, 0.6667, 0.2258], ["Si", 0.3333, 0.1667, 0.2258], ["Si", 0.5, 0.5, 0.2258], ["Si", 0.6667, 0.8333, 0.2258], ["Si", 0.5, 1.0, 0.2258], ["Si", 0.6667, 0.3333, 0.2258], ["Si", 0.8333, 0.6667, 0.2258], ["Si", 0.8333, 0.1667, 0.2258], ["C", 0.1667, 0.6667, 0.2399], ["C", 0.3333, 0.0, 0.2399], ["C", 0.1667, 0.1667, 0.2399], ["C", 0.3333, 0.5, 0.2399], ["C", 0.5, 0.8333, 0.2399], ["C", 0.5, 0.3333, 0.2399], ["C", 0.6667, 0.6667, 0.2399], ["C", 0.8333, 0.0, 0.2399], ["C", 0.6667, 0.1667, 0.2399], ["C", 0.8333, 0.5, 0.2399], ["C", 0.0, 0.8333, 0.2399], ["C", 0.0, 0.3333, 0.2399], ["H", 0.1667, 0.6667, 0.2639], ["H", 0.3333, 0.0, 0.2639], ["H", 0.1667, 0.1667, 0.2639], ["H", 0.3333, 0.5, 0.2639], ["H", 0.5, 0.8333, 0.2639], ["H", 0.5, 0.3333, 0.2639], ["H", 0.6667, 0.6667, 0.2639], ["H", 0.8333, 0.0, 0.2639], ["H", 0.6667, 0.1667, 0.2639], ["H", 0.8333, 0.5, 0.2639], ["H", 0.0, 0.8333, 0.2639], ["H", 0.0, 0.3333, 0.2639], ["O", 0.8475, 0.0887, 0.7469], ["O", 0.0664, 0.495, 0.766], ["O", 0.3184, 0.1537, 0.964], ["O", 0.0027, 0.6486, 0.7001], ["O", 0.8363, 0.7986, 0.9174], ["O", 0.2809, 0.9406, 0.8664], ["Al", 0.1616, 0.6522, 0.9461], ["Mg", 0.418, 0.1928, 0.7936], ["O", 0.1531, 0.7091, 0.9098], ["Al", 0.5763, 0.228, 0.7358], ["Al", 0.8712, 0.1257, 0.8273], ["O", 0.9929, 0.0182, 0.6503], ["Al", 0.1902, 0.1384, 0.9379], ["O", 0.9913, 0.1782, 0.6945], ["O", 0.8595, 0.3593, 0.693], ["O", 0.1713, 0.5085, 0.6929], ["Al", 0.1772, 0.5806, 0.8878], ["O", 0.3082, 0.2948, 0.9153], ["O", 0.4969, 0.6764, 0.6936], ["O", 0.0187, 0.0045, 0.9637], ["Al", 0.7934, 0.3186, 0.789], ["O", 0.6942, 0.3669, 0.9634], ["O", 0.4793, 0.6441, 0.9175], ["Al", 0.4291, 0.4919, 0.8186], ["O", 0.0065, 0.5093, 0.6503], ["O", 0.7259, 0.5892, 0.847], ["O", 0.6893, 0.511, 0.9078], ["O", 0.7537, 0.3406, 0.7512], ["O", 0.7254, 0.8022, 0.8677], ["Al", 0.6645, 0.9922, 0.7347], ["O", 0.1271, 0.7928, 0.9637], ["Mg", 0.5152, 0.8217, 0.7956], ["O", 0.8206, 0.183, 0.9613], ["O", 0.3364, 0.1689, 0.652], ["O", 0.3908, 0.4614, 0.8576], ["Al", 0.1688, 0.6763, 0.6786], ["Mg", 0.8129, 0.961, 0.9004], ["Mg", 0.6913, 0.6907, 0.6851], ["O", 0.0625, 0.4345, 0.866], ["O", 0.8314, 0.6517, 0.6515], ["O", 0.5078, 0.9931, 0.6514], ["Al", 0.0667, 0.8953, 0.7856], ["O", 0.2453, 0.4191, 0.8053], ["Al", 0.8124, 0.9391, 0.7718], ["Al", 0.3429, 0.5142, 0.6806], ["O", 0.7628, 0.1593, 0.8541], ["O", 0.634, 0.8488, 0.7591], ["O", 0.6677, 0.9907, 0.695], ["Al", 0.1047, 0.3577, 0.7788], ["O", 0.5202, 0.2013, 0.6965], ["Mg", 0.9407, 0.4747, 0.7308], ["O", 0.1662, 0.3458, 0.6512], ["Al", 0.14, 0.8554, 0.8903], ["O", 0.9086, 0.7901, 0.8087], ["Al", 0.5892, 0.1225, 0.8396], ["Al", 0.7462, 0.7644, 0.8285], ["O", 0.105, 0.7845, 0.7588], ["Al", 0.7927, 0.6791, 0.8839], ["Mg", 0.0056, 0.8332, 0.7203], ["Al", 0.3383, 0.4614, 0.932], ["Mg", 0.352, 0.0088, 0.6748], ["O", 0.4736, 0.4929, 0.9624], ["Al", 0.6538, 0.4151, 0.8297], ["O", 0.6303, 0.9508, 0.9162], ["Al", 0.6437, 0.1011, 0.9359], ["O", 0.6693, 0.345, 0.6504], ["Mg", 0.6817, 0.1808, 0.6751], ["O", 0.182, 0.826, 0.6523], ["Al", 0.5205, 0.359, 0.6782], ["Al", 0.2905, 0.2448, 0.7322], ["Al", 0.9236, 0.2646, 0.8795], ["Mg", 0.6613, 0.639, 0.9404], ["Al", 0.9924, 0.32, 0.9384], ["O", 0.5158, 0.9827, 0.9631], ["O", 0.825, 0.4589, 0.8137], ["O", 0.6813, 0.5009, 0.696], ["Mg", 0.1823, 0.3562, 0.8483], ["O", 0.6163, 0.1945, 0.8025], ["O", 0.8418, 0.685, 0.9651], ["O", 0.335, 0.8305, 0.6975], ["O", 0.9736, 0.7354, 0.8736], ["Mg", 0.4959, 0.6716, 0.8705], ["O", 0.3518, 0.3556, 0.6983], ["Al", 0.3078, 0.8269, 0.8431], ["O", 0.9689, 0.9421, 0.7578], ["O", 0.0051, 0.1734, 0.8534], ["Mg", 0.4739, 0.2886, 0.8918], ["O", 0.3414, 0.677, 0.651], ["O", 0.5883, 0.207, 0.916], ["O", 0.6793, 0.8517, 0.6513], ["O", 0.5625, 0.2635, 0.8549], ["O", 0.1464, 0.3093, 0.9619], ["O", 0.4859, 0.936, 0.8294], ["O", 0.4838, 0.4826, 0.6518], ["O", 0.3363, 0.6967, 0.9631], ["Mg", 0.9472, 0.6513, 0.8325], ["Mg", 0.3402, 0.8761, 0.7417], ["Al", 0.5006, 0.8319, 0.6767], ["O", 0.022, 0.4922, 0.9641], ["Al", 0.004, 0.0954, 0.7297], ["O", 0.1252, 0.9664, 0.9181], ["O", 0.8441, 0.1733, 0.6506], ["O", 0.5382, 0.0471, 0.7425], ["O", 0.9541, 0.1753, 0.9111], ["O", 0.6444, 0.8015, 0.9646], ["Al", 0.8427, 0.0043, 0.6751], ["Al", 0.161, 0.675, 0.7814], ["Al", 0.5151, 0.804, 0.9403], ["O", 0.8585, 0.8823, 0.7016], ["O", 0.5115, 0.396, 0.8067], ["O", 0.7884, 0.9522, 0.8107], ["O", 0.1506, 0.7179, 0.8192], ["O", 0.1625, 0.074, 0.7137], ["O", 0.4338, 0.2465, 0.7505], ["O", 0.3248, 0.6958, 0.8655], ["Al", 0.7308, 0.3835, 0.9246], ["O", 0.5558, 0.6816, 0.8172], ["O", 0.3411, 0.7549, 0.7727], ["Mg", 0.166, 0.1729, 0.6736], ["O", 0.1855, 0.4921, 0.9222], ["Al", 0.0102, 0.3458, 0.6761], ["Al", 0.84, 0.5158, 0.6761], ["Al", 0.9801, 0.8406, 0.9439], ["O", 0.2275, 0.0382, 0.7956], ["O", 0.1462, 0.2599, 0.7504], ["O", 0.8792, 0.3625, 0.9127], ["O", 0.9244, 0.2551, 0.7973]]}, "definitions": "The barrier for holes is the channel's valence edge less the insulator's, and that for electrons is the insulator's conduction edge less the channel's. By our own rule, the glass's valence edge passes over one filled level for every 20 anions, which in oxides usually puts it 0.2 to 0.7 eV under the highest, and with nitrogen can put it further. Its conduction edge passes over up to as many empty levels that are spread over fewer than ten atoms.", "notes_on_the_results": {"known_limit": "Against 12 measured cases on GaN and SiC, ten of this method's conduction edges were within about 0.8 eV, as often high as low. MgO's was about 3 eV too low, and that of an oxide of Al and Ti 1.5 eV too high. So a change in the barrier for electrons between insulators was no better than predicting none. "}, "run_times": ["r²SCAN and HSE06 on the channel's crystal (8 atoms): 8 s on 16 vCPUs (Intel Xeon).", "melt, quench and vibrations of the glass with PET-MAD, 6 runs (127 atoms): 1,155 to 2,069 s each on 4 vCPUs (AMD EPYC, Intel Xeon).", "r²SCAN relaxation of the glass in the DFT code, 6 runs (127 atoms): 81 to 301 s each on 16 vCPUs (AMD EPYC, Intel Xeon).", "levels of the glass in the DFT code, once with HSE06 and twice with dielectric-dependent PBE0, 6 runs (127 atoms): 262 to 543 s each on 16 vCPUs (Intel Xeon).", "melt and quench of the insulator on the channel with PET-MAD, 10 runs (295 atoms): 669 to 1,123 s each on 16 vCPUs (AMD EPYC, Intel Xeon).", "r²SCAN relaxation of the stack in the DFT code, 10 runs (391 atoms): 143 to 225 s each on 16 vCPUs (AMD EPYC, Intel Xeon)."]}